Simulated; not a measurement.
{"formula": "CaRhSn", "space_group": "P4/nmm", "property": "plasma frequency and Fermi velocity", "method": {"name": "r²SCAN", "program": "The DFT code and BoltzTraP2 26.3.1", "known_error": "In our tests on 28 metals, its plasma frequencies missed the measured ones by 13% in the median and were mostly too high, most of all in the magnets Fe and FeSn, at 1.7 and 2.6 times the measured."}, "notes": ["BoltzTraP2 interpolated the bands from 147 irreducible k-points. The sums over the Fermi surface are at 300 K, without spin–orbit coupling. The plasma frequency is Drude's, unscreened. All electrons are taken to have one mean free path λ, which isn't calculated. Correlations that make electrons heavier are left out."], "caution": "The crystal's structure or ground state is in some doubt; see the notes after the results.", "structure": {"origin_choice": 2, "cell": {"a": 4.447, "c": 7.047}, "sites": [["Ca", "2c", 0.25, 0.25, 0.3089], ["Rh", "2a", 0.75, 0.25, 0], ["Sn", "2c", 0.25, 0.25, 0.7901]], "relaxed_in": "r²SCAN", "starting_structure": "a calculated one from the Alexandria database"}, "values": {"plasma_frequency_eV": 3.59, "rms_fermi_velocity_1e5_m_per_s": 4.48, "resistivity_times_mean_free_path_1e-16_ohm_m2": 17.9, "lowest_plasma_frequency_eV": 3.25, "highest_plasma_frequency_eV": 3.76, "resistivity_times_mean_free_path_along_best_axis_1e-16_ohm_m2": 16.1, "resistivity_times_mean_free_path_along_worst_axis_1e-16_ohm_m2": 22.9}, "ground_state": {"method": "r²SCAN", "program": "dft", "energy_above_hull_meV_per_atom": 18, "magnetic_order": "none"}, "notes_on_the_results": {"notes": ["The plasma frequency is 3.76 eV in the ab plane and 3.25 along c, with a root mean square of 3.59. On their own k-mesh, these sums have 0.57 states per eV and atom at the Fermi level.", "The resistivity times λ is 16.1 × 10⁻¹⁶ Ω m² in the ab plane and 22.9 along c, with a harmonic mean of 17.9.", "The remaining notes are on the crystal's structure and ground state.", "The crystal lies 18 meV per atom above another structure of this formula, one from OQMD in space group Pnma."]}, "run_times": {"this_property": ["r²SCAN single point with band energies, 2 runs (6 atoms, 384 k-points): 12 s (bands at 65 k-points) and 12 s (bands at 147 k-points) on 4 vCPUs (AMD EPYC).", "r²SCAN single point with band energies (6 atoms, 384 k-points, bands at 320 k-points): 11 s on 16 vCPUs (AMD EPYC).", "BoltzTraP2, band interpolation and Boltzmann transport, 2 runs (6 atoms, 4 bands): 4 s (65 irreducible k-points) and 4 s (147 irreducible k-points) on 4 vCPUs (AMD EPYC).", "Together these used 5.1 vCPU-minutes."]}}